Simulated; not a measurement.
{"formula": "Ti5Pt6Al", "space_group": "Cmmm", "property": "electric field gradients and quadrupole couplings", "method": {"name": "r²SCAN", "program": "dft", "known_error": "These runs use the DFT code's usual PAW data, as the ground state did."}, "notes": ["The gradients are for atoms at rest. Vzz is the tensor's principal value of largest size. A coupling is the size of eQVzz/h, for the isotope's tabulated quadrupole moment Q (Stone, IAEA, INDC(NDS)-0833, 2021). A site's number counts its element's sites in the structure's order.", "Spin–orbit coupling is left out, which can move the gradients at and beside Pt. In our tests it moved some heavy elements' by next to nothing, and Bi's in Bi₂Se₃ by over half.", "The gradients are those of the magnetic state, whose order, uneven filling of the orbitals or slight distortion can give a site a gradient or an asymmetry that the structure's symmetry forbids. Where it makes a site's atoms differ, the largest is given. An NQR line leaves out the hyperfine field of that order, which would split it.", "The remaining notes are on the crystal's structure and ground state.", "r²SCAN can give a metal moments that are too large, or that the real one lacks, and can choose the wrong order."], "caution": "Some of these results are doubtful; see the notes after them.", "structure": {"cell": {"a": 3.98, "b": 11.97, "c": 7.674}, "sites": [["Ti", "2a", 0, 0, 0], ["Ti", "4i", 0, 0.3319, 0], ["Ti", "4j", 0, 0.3318, 0.5], ["Pt", "4l", 0, 0.5, 0.2561], ["Pt", "8n", 0, 0.1667, 0.2502], ["Al", "2d", 0, 0, 0.5]], "relaxed_in": "r²SCAN", "starting_structure": "a calculated one from the Alexandria database"}, "values": {"sites": {"Ti1": {"Vzz_1e21_V_per_m2": -1.58, "asymmetry": 0.37, "isotope": "49Ti", "quadrupole_coupling_size_MHz": 9.45, "highest_NQR_line_MHz": 2.0}, "Ti2": {"Vzz_1e21_V_per_m2": -0.55, "asymmetry": 0.45, "isotope": "49Ti", "quadrupole_coupling_size_MHz": 3.29, "highest_NQR_line_MHz": 0.691}, "Ti3": {"Vzz_1e21_V_per_m2": 0.54, "asymmetry": 0.26, "isotope": "49Ti", "quadrupole_coupling_size_MHz": 3.23, "highest_NQR_line_MHz": 0.687}, "Pt1": {"Vzz_1e21_V_per_m2": -3.06, "asymmetry": 0.71, "Vzz_axis": "along b"}, "Pt2": {"Vzz_1e21_V_per_m2": -5.3, "asymmetry": 0.59, "Vzz_axis": "at 30° to its shortest bond (to Ti)"}, "Al": {"Vzz_1e21_V_per_m2": 0.82, "asymmetry": 0.27, "isotope": "27Al", "quadrupole_coupling_size_MHz": 2.91, "highest_NQR_line_MHz": 0.862}}}, "ground_state": {"method": "r²SCAN", "program": "dft", "energy_above_hull_meV_per_atom": 28, "magnetic_order": "ferrimagnetic"}, "notes_on_the_results": {"notes": ["At Pt1, a coarser mesh of k-points changes the gradient by 6%.", "By Löwdin's projections in the DFT code, Pt1's d orbitals hold 8.94 electrons, and dxy + dx²−y² − (dxz + dyz)/2 − dz² is +0.02, with z along the axis of Vzz; Pt2's d orbitals hold 8.91 electrons, and dxy + dx²−y² − (dxz + dyz)/2 − dz² is −0.01, with z along the axis of Vzz. These counts move charge from anions to cations, so they compare only between sites with like neighbours, and to about 0.03 electron. A positive imbalance makes Vzz more positive, but uneven p orbitals, which aren't counted, often outweigh it.", "The gradient at Pt1 and Pt2 is what is left of large parts that cancel.", "At Ti1, Ti2, Ti3 and Al, a coarser mesh of k-points may change the gradient by up to a quarter, or by 0.04 × 10²¹ V/m² where it is small.", "We haven't compared a gradient at Pt1 and Pt2 with measurement, so the known error doesn't cover it."]}, "run_times": {"this_property": ["r²SCAN single point with electric field gradients (12 atoms, 1,120 k-points, spin-polarised): 2.0 min on 16 vCPUs (Intel Xeon).", "r²SCAN single point with electric field gradients on a coarser k-mesh as a check (12 atoms, 540 k-points, spin-polarised): 3.5 min on 4 vCPUs (Intel Xeon).", "r²SCAN single point (12 atoms, 600 k-points, spin-polarised): 73 s on 16 vCPUs (AMD EPYC).", "Together these used 66 vCPU-minutes."]}}